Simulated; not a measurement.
{"formula": "BaAgB9O15", "space_group": "R3c", "property": "relaxed structure and formation energy", "method": {"name": "r²SCAN", "program": "dft", "known_error": "On oxides and halides in our tests, it missed measured formation enthalpies by 0.07 eV per atom and volumes by 1% on average. Its competing phases and elements may have used any of our builds. Put on one zero, their energies agreed within 0.13 meV per atom in nine of ten, but about one magnetic run in fifty ended in another state."}, "notes": ["A learned potential took the relaxation's first steps, and DFT finished it. No distortion of lower symmetry was looked for, except any that an order of spins or orbitals brings, so the crystal may be unstable against one.", "The hull is built from a list of measured and predicted phases of these elements, in the same method. Most of those were relaxed by a learned potential and then loosely by DFT, which in a few left the potential's cell as it was.", "In our tests the cohesive energies of 22 transition metals missed by 0.4 eV per atom on average, and a compound carries its elements' errors in proportion.", "A label such as B1 counts that element's sites, in the structure's order.", "Our list of phases has no other structure of this formula, so none was compared.", "r²SCAN puts Cu's and Ag's filled d levels too high, so such a compound's gap is typically 0.8 to 1.5 eV too narrow, and can close."], "values": {"formation_energy_eV_per_atom": -2.555, "energy_above_hull_meV_per_atom": 0, "cohesive_energy_eV_per_atom": 6.53, "band_gap_eV": 4.4, "gap_is_direct": true, "least_direct_gap_eV": 4.4, "density_g_per_cm3": 3.04, "volume_Å3_per_atom": 12.24, "magnetic_order": "none", "dimensions_of_bonding": 3, "is_polar": true, "nearest_neighbours_Å": {"B–O": 1.35, "Ag–O": 2.43, "Ba–O": 2.83}, "neighbours": {"Ag": "6 O (3 at 2.43 and 3 at 2.55 Å)", "Ba": "9 O (3 at 2.83, 3 at 2.85 and 3 at 3.03 Å)", "B1 and B3": "3 O at 1.35 to 1.39 Å", "B2": "4 O (1 at 1.46, 2 at 1.47 and 1 at 1.48 Å)", "O1, O2 and O3": "2 B at 1.35 to 1.48 Å (120 to 123° apart) and 1 Ba at 2.83 to 3.03 Å", "O4 and O5": "2 B at 1.36 to 1.47 Å (120 to 122° apart) and 1 Ag at 2.43 to 2.55 Å"}, "shortest_distances_of_other_pairs_Å": {"Ag–Ba": 3.6}, "lowest_mixture_of_other_formulas": [{"formula": "Ba2B10O17", "space_group": "P-1", "share_of_atoms": 0.372, "formation_energy_eV_per_atom": -2.769, "structure_is_from": "the Materials Project"}, {"formula": "AgB3O5", "space_group": "Pna2_1", "share_of_atoms": 0.346, "formation_energy_eV_per_atom": -2.19, "structure_is_by_analogy": true}, {"formula": "BaB8O13", "space_group": "P4_122", "share_of_atoms": 0.282, "formation_energy_eV_per_atom": -2.699}], "energy_above_that_mixture_meV_per_atom": -6}, "structure": {"cell": {"a": 11.238, "c": 17.462}, "sites": [["Ag", "6a", 0, 0, 0.009], ["Ba", "6a", 0, 0, 0.2153], ["B", "18b", 0.0539, 0.4504, 0.0374], ["B", "18b", 0.1075, 0.3351, 0.7636], ["B", "18b", 0.1188, 0.3804, 0.1528], ["O", "18b", 0.0082, 0.2522, 0.1481], ["O", "18b", 0.0866, 0.4097, 0.3804], ["O", "18b", 0.094, 0.5353, 0.976], ["O", "18b", 0.1507, 0.4744, 0.0936], ["O", "18b", 0.2041, 0.4272, 0.2143]], "relaxed_in": "r²SCAN", "before_relaxation": {"source": "a guess, made by putting other elements into another crystal's structure, and relaxing or resizing it with learned potentials", "space_group": "R3c", "cell": {"a": 11.22, "c": 17.484}, "sites": [["Ag", "6a", 0, 0, 0], ["Ba", "6a", 0, 0, 0.2119], ["B", "18b", 0.0531, 0.4491, 0.0373], ["B", "18b", 0.109, 0.3347, 0.7635], ["B", "18b", 0.1158, 0.3793, 0.1537], ["O", "18b", 0.0064, 0.2504, 0.148], ["O", "18b", 0.0855, 0.4106, 0.3795], ["O", "18b", 0.095, 0.5347, 0.9761], ["O", "18b", 0.1483, 0.4735, 0.0945], ["O", "18b", 0.2006, 0.4268, 0.2152]]}}, "notes_on_the_results": {"notes": ["Through its 6 O, Ag shares edges with 3 B, and corners with 6 B. Through its 9 O, Ba shares edges with 3 B, and corners with 12 B. Through its 3 O, B1 shares corners with 1 Ag, 2 Ba and 3 B (B–O–B 120 to 123°). Through its 4 O, B2 shares an edge with 1 Ba, and corners with 1 Ag, 1 Ba and 4 B (B–O–B 120 to 123°). Through its 3 O, B3 shares an edge with 1 Ag, and corners with 1 Ba and 3 B (B–O–B 120 to 122°).", "The formation energy is relative to fcc Ag, bcc Ba, α-rhombohedral B and O₂ molecules.", "The relaxed crystal is itself among the listed phases, one built by analogy with a form of NaBaB₉O₁₅.", "No moments survive from a start with parallel spins.", "The band gap is direct, at Γ."]}, "run_times": {"relaxation_and_ground_state": ["The learned potential PET-MAD, first guess at the structure, which DFT may not use (52 atoms): 27 s on 4 vCPUs (AMD EPYC).", "r²SCAN single point, 2 runs (52 atoms): 19 s (3×3×3 k-mesh, spin-polarised) and 24 s (80 k-points) on 16 vCPUs (AMD EPYC).", "r²SCAN relaxation (52 atoms, 3×3×3 k-mesh, 6 steps): 21 s on 16 vCPUs (AMD EPYC).", "r²SCAN single point with band energies, 2 runs (52 atoms, 3×3×3 k-mesh): 15 s (bands at 4 k-points) and 24 s (bands at 27 k-points) on 16 vCPUs (AMD EPYC).", "Together these used 29 vCPU-minutes."]}}